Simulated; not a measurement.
{"formula": "Sc4Ge2C", "space_group": "I4/mmm", "property": "band gap", "method": {"name": "HSE06, without phonons or spin–orbit coupling", "program": "dft", "known_error": "In our tests HSE06 closed several narrow gaps, of up to 0.3 eV, and an optical one of 0.75 eV. A zero can also be false where the real crystal has a lower symmetry."}, "structure": {"cell": {"a": 4.329, "c": 14.18}, "sites": [["Sc", "4c", 0, 0.5, 0], ["Sc", "4e", 0, 0, 0.1638], ["Ge", "4e", 0, 0, 0.3605], ["C", "2a", 0, 0, 0]], "relaxed_in": "r²SCAN", "starting_structure": "a calculated one from the Open Quantum Materials Database"}, "values": {"band_gap_eV": 0.0}, "ground_state": {"method": "r²SCAN", "program": "dft", "energy_above_hull_meV_per_atom": 0, "band_gap_eV": 0.0, "magnetic_order": "none"}, "notes_on_the_results": {"notes": ["The valence and conduction bands overlap, by at least 0.41 eV."]}, "run_times": {"this_property": ["HSE06 single point with band energies (7 atoms, 147 k-points, bands at 9 k-points): 21 s on 16 vCPUs (AMD EPYC)."]}}